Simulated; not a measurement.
{"formula": "CrMnFe", "space_group": "I4mm", "property": "optical response and colour of a metal", "method": {"name": "r²SCAN", "program": "dft", "known_error": "In our tests on 21 metals, its reflectance near 633 nm missed the measured one by 4 percentage points in the median, but by 19 to 28 in copper, TiN and AuAl₂, and in an earlier test by 38 in VN."}, "notes": ["The spectrum is that of independent particles, without local fields or spin–orbit coupling. The free electrons' damping isn't calculated, but taken as 0.1 eV. The transitions between bands are smeared by 0.1 eV, and their lifetimes, which would smooth peaks and dips, are left out.", "A reflectance is a flat surface's at normal incidence, and the colour is that of its mirror reflection in daylight. They and ε are means over polarisations. The film is free-standing and has that mean ε, and the sunlight is AM1.5G. The sphere is far smaller than the wavelength, and a value for a range is a mean over photon energy. The dip is the lowest clear local minimum from 390 to 750 nm, and its place is only rough.", "These are the figures of the magnetic order that is given, and can change much with that order. The plasma energy and colour can be far off if the moments are false.", "The lowest plasmon is taken as the first energy at which ε₁ rises through zero with an ε₂ under 2, or under 5 if that zero is sharp. The strongest peak of energy loss can lie far higher. Over 8 eV ε₁ often grazes zero, so the plasmon can be many eV wide, and another zero could have counted. Its energy hasn't been tested against measurement.", "The remaining notes are on the crystal's structure and ground state.", "r²SCAN puts the magnetic metals Cr, Fe and Co too low in energy beside many of their compounds, so one that has been made can seem unstable, most of all where that element is among its competing phases.", "r²SCAN can give a metal moments that are too large, or that the real one lacks, and can choose the wrong order.", "r²SCAN's large moments on Mn made several metals' volumes over 5% too large in our tests."], "structure": {"cell": {"a": 2.937, "c": 8.793}, "sites": [["Cr", "2a", 0, 0, 0], ["Mn", "2a", 0, 0, 0.3332], ["Fe", "2a", 0, 0, 0.6609]], "relaxed_in": "r²SCAN", "starting_structure": "a calculated one from the Alexandria database"}, "values": {"unscreened_plasma_energy_of_free_electrons_eV": 3.94, "least_unscreened_plasma_energy_over_polarisations_eV": 2.49, "polarisation_of_plasmon_and_onset": "across c", "lowest_plasmon_eV": 15.96, "interband_onset_eV": null, "reflectance_percent": {"450 nm": 53, "550 nm": 53, "633 nm": 54, "650 nm": 54}, "permittivity_at_633_nm": {"ε1": 5.4, "ε2": 24}, "dip_in_reflectance": {"wavelength_nm": 520, "reflectance_percent": 52}, "interband_ε2": {"0.5 eV": 23, "0.75 eV": 21, "1 eV": 26, "1.25 eV": 34, "1.5 eV": 33, "2 eV": 24, "3 eV": 21, "5 eV": 9.8}, "colour_CIELAB": {"L*": 78, "a*": 1, "b*": 0, "C*": 1}, "sunlight_absorbed_by_an_opaque_piece_percent": 44, "daylight_through_a_10_nm_film_percent": 19, "width_of_hyperbolic_range_eV": 0.0, "absorption_of_a_small_sphere_in_water_um2_per_um3": {"400 to 700 nm": 10, "700 to 1350 nm": 3.5}, "mean_interband_ε2_from_800_to_2500_nm": 28}, "ground_state": {"method": "r²SCAN", "program": "dft", "energy_above_hull_meV_per_atom": 95, "magnetic_order": "ferrimagnetic"}, "notes_on_the_results": {"notes": ["The free electrons' plasma energy is 3.94 eV (4.5 across c and 2.5 along c). The plasmon is given for light polarised across c, where the crystal conducts best. That polarisation's ε₁ first rises through zero at 0.72 eV, but with an ε₂ of 23 that is too damped to count as a plasmon. The lowest zero that is sharp, or has little loss, is the plasmon at 15.96 eV.", "Up to 8 eV, the mean ε₂ of the transitions between bands has a local peak of 35 at 1.4 eV. For light polarised across c, the ε₂ of the transitions between bands is already over 1 at 0.3 eV, the lowest energy that is looked at, so no onset is given. A clear window, in which it stays under 1 just above the plasmon, is looked for only where the plasmon lies under 5 eV.", "At 633 nm, depending on the polarisation, it reflects 55% across c and 52% along c, a contrast of 3 points.", "The absorption of a small sphere of it in water has no strong, clear peak between 0.5 and 5 eV, but rises to 51 μm² per μm³ by 5 eV. The sphere's plasmon needs ε₁ near −3.5 and a small ε₂.", "From 3.06 eV to 3.50 eV, ε₁ is negative for one polarisation and positive for another, and that is the widest of several such stretches. But to count as hyperbolic it has to be larger in size than ε₂ in both, and no such range is 0.05 eV wide. Within that stretch it comes nearest at 3.39 eV, where ε is −2.7 + 19i across c and 3.8 + 27i along c."]}, "run_times": {"this_property": ["r²SCAN single point with independent-particle optics (3 atoms, 6,561 k-points, 53 bands, k·p interpolation between the k-points, spin-polarised): 3.0 min on 4 vCPUs (Intel Xeon)."]}}